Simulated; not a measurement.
{"formula": "BaHfF6", "space_group": "Cmme", "property": "lattice thermal conductivity", "of": {"temperature_K": 300}, "method": {"name": "the phonons' Boltzmann equation by relaxation times, with three-phonon and isotope scattering, and wave-like tunnelling between branches, on forces from r²SCAN", "program": "The DFT code and phono3py 4.13, with our own scripts for the force constants", "known_error": "In our tests near 300 K, some in PBEsol, crystals that were too anharmonic for this method or had imaginary modes came out at 0.3 to 4 times the measured value."}, "notes": ["The crystal is taken as perfectly ordered, and any mixing of its elements on one kind of site, as in a solid solution, would usually lower the conductivity, and greatly if their masses differ widely.", "An element's sites are numbered in the order in which the structure lists them.", "The values leave out spin–orbit coupling.", "The remaining notes are on the crystal's structure and ground state.", "The gap of a halide in r²SCAN is typically 25 to 35% too narrow, by our tests.", "With spin–orbit coupling a gap in r²SCAN is usually too narrow, so it needn't be nearer the real one than the gap without."], "caution": "Some of these results are doubtful; see the notes after them.", "structure": {"cell": {"a": 7.578, "b": 11.487, "c": 5.459}, "sites": [["Ba", "4g", 0, 0.25, 0.4375], ["Hf", "4a", 0.25, 0, 0], ["F", "8m", 0, 0.0656, 0.1571], ["F", "16o", 0.1922, 0.1259, 0.7525]], "relaxed_in": "r²SCAN", "starting_structure": "a calculated one from the Materials Project"}, "values": {"conductivity_W_per_m_K": null}, "ground_state": {"method": "r²SCAN", "program": "dft", "energy_above_hull_meV_per_atom": 9, "magnetic_order": "none"}, "notes_on_the_results": {"notes": ["The conductivity isn't settled, since the fitted force constants give imaginary phonons, among them one of 14i cm⁻¹ at Γ, with 96% of its kinetic energy on F (80% on F2 and 16% on F1), so the crystal may be unstable at 0 K in this method, though the error from the fit or the k-points can be as large in a soft mode.", "With the imaginary modes simply left out, phono3py gives 2.2 W/(m K) at 300 K, as a mean over directions, with principal values from 1.6 to 3.2. That is by relaxation times and tunnelling, and without four-phonon scattering. It may be far off, and counts as no value. In our test in DFT, five real crystals with modes of up to 110i cm⁻¹ came out at 0.3 to 1.9 times their measured conductivities.", "Its harmonic spectrum, by frozen waves, leaves it unsettled whether any mode is imaginary. The lowest came out at 8i cm⁻¹ at Γ.", "The remaining notes are on the crystal's structure and ground state.", "The crystal lies 9 meV per atom above another structure of this formula, one built by analogy with a form of BaZrF₆, in space group P2_1/c."]}, "run_times": {"this_property": ["Drawing of randomly displaced supercells: 2 s on 4 vCPUs (AMD EPYC).", "r²SCAN single point, 56 runs: from 8 s (48 atoms, 2×2×2 k-mesh) to 24 s (80 atoms, 9 k-points) on 16 vCPUs (AMD EPYC), summing to 11 min.", "r²SCAN single point, 34 runs: from 15 s (48 atoms, 4 k-points) to 29 s (64 atoms, 4 k-points) on 4 vCPUs (AMD EPYC), summing to 13 min.", "r²SCAN DFPT permittivity and Born charges with their ground state (16 atoms, 48 k-points, further k-points of its own for the field's response): 11 s on 16 vCPUs (AMD EPYC).", "phono3py, harmonic phonons, after a fit of force constants to given forces (16 atoms, 630 q-points): 48 s on 16 vCPUs (Intel Xeon).", "phono3py, phonon Boltzmann transport by relaxation times with three-phonon scattering, after a fit of force constants to given forces (16 atoms, 630 q-points): 3.1 min on 16 vCPUs (Intel Xeon).", "Together these used 4.8 vCPU-hours."]}}